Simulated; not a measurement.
{"formula": "Hf6Zn7", "space_group": "R-3m", "property": "electric field gradients and quadrupole couplings", "method": {"name": "r²SCAN", "program": "dft", "known_error": "In our tests on 74 crystals, none a known magnet or with a U, 83 quadrupole couplings lay typically 10% from the measured ones, but small ones can be far off, and in four salts with nearly degenerate d orbitals Fe's Mössbauer splittings were mostly 1.6 to 3 times too large."}, "notes": ["The gradients are for atoms at rest. Vzz is the tensor's principal value of largest size. A coupling is the size of eQVzz/h, for the isotope's tabulated quadrupole moment Q (Stone, IAEA, INDC(NDS)-0833, 2021). A site's number counts its element's sites in the structure's order.", "Spin–orbit coupling is left out, which can move the gradients at and beside Hf. In our tests it moved some heavy elements' by next to nothing, and Bi's in Bi₂Se₃ by over half.", "The gradients are those of the magnetic state, whose order, uneven filling of the orbitals or slight distortion can give a site a gradient or an asymmetry that the structure's symmetry forbids. Where it makes a site's atoms differ, the largest is given. An NQR line leaves out the hyperfine field of that order, which would split it.", "The remaining notes are on the crystal's structure and ground state.", "r²SCAN can give a metal moments that are too large, or that the real one lacks, and can choose the wrong order."], "caution": "Some of these results are doubtful; see the notes after them.", "structure": {"cell": {"a": 5.201, "c": 28.771}, "sites": [["Hf", "6c", 0, 0, 0.1658], ["Hf", "6c", 0, 0, 0.3492], ["Hf", "6c", 0, 0, 0.4528], ["Zn", "3a", 0, 0, 0], ["Zn", "18h", 0.1645, 0.8355, 0.7404]], "relaxed_in": "r²SCAN", "starting_structure": "a calculated one from the Open Quantum Materials Database"}, "values": {"sites": {"Hf1": {"Vzz_1e21_V_per_m2": 10.1, "asymmetry": 0.0, "isotope": "177Hf", "quadrupole_coupling_size_MHz": 820, "highest_NQR_line_MHz": 176}, "Hf2": {"Vzz_1e21_V_per_m2": 0.11, "asymmetry": 0.0, "isotope": "177Hf", "quadrupole_coupling_size_MHz": 8.82, "highest_NQR_line_MHz": 1.89}, "Hf3": {"Vzz_1e21_V_per_m2": 16.7, "asymmetry": 0.0, "isotope": "177Hf", "quadrupole_coupling_size_MHz": 1358, "highest_NQR_line_MHz": 291}, "Zn1": {"Vzz_1e21_V_per_m2": 3.37, "asymmetry": 0.0, "Vzz_axis": "along c", "isotope": "67Zn", "quadrupole_coupling_size_MHz": 9.93, "highest_NQR_line_MHz": 2.98}, "Zn2": {"Vzz_1e21_V_per_m2": 4.09, "asymmetry": 0.27, "Vzz_axis": "at 33° to its shortest bond (to Zn)", "isotope": "67Zn", "quadrupole_coupling_size_MHz": 12.1, "highest_NQR_line_MHz": 3.57}}}, "ground_state": {"method": "r²SCAN", "program": "dft", "energy_above_hull_meV_per_atom": 0, "magnetic_order": "antiferromagnetic"}, "notes_on_the_results": {"notes": ["At Hf1, Hf2 and Hf3, a coarser mesh of k-points may change the gradient by up to a quarter, or by 0.04 × 10²¹ V/m² where it is small."]}, "run_times": {"this_property": ["r²SCAN single point with electric field gradients, 2 runs (26 atoms, spin-polarised): 49 s (128 k-points) and 84 s (256 k-points) on 16 vCPUs (AMD EPYC)."]}}